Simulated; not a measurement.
{"material": "amorphous SiO₂/largely crystalline HfO₂ with an oxide layer of Li, at 3.6×10¹⁴ cations/cm²", "family": "thinner and thicker dipole layers between amorphous silica and largely crystalline hafnia", "design": {"dopant": "Li", "codopant": null, "share": 50, "cations": 4}, "added_cations_1e14_per_cm2": {"Li": 3.63}, "method": "Learned potentials made this structure. NEP89 quenched the two films, and PET-MAD relaxed them, and then, with every mass set to 25 u, melted the middle of the stack at 5000 K, held it at 3200 K for 4.5 ps, cooled it to 1400 K in 9 ps and then to 100 K, and relaxed it. r²SCAN at 500 eV (PAW, Γ point, dipole correction) then relaxed it for up to 12 steps, towards 0.12 eV/Å. Atoms tagged 0 stayed where the potentials put them, and those tagged 2 moved as one body. The undoped stacks' and crystalline oxides' values were calculated beforehand in the DFT code, with the same PAW files. A threshold shift is the vacuum step of a blank, which is the same stack with a layer of HfO₂, less this stack's. The blank's layer has as many cations as this one. What HSE06 adds to the blank is taken from a blank with eight. No cell was tested for whether bonds still join the silica to the hafnia.", "check_against_measurements": "At this dose the method failed its check. With La, Al and Y, mean shifts from the blank were 0.165 V off, where predicting no shift gives 0.166, though the three came out in the measured order. From the stack with no layer, which wasn't the check's zero, they were 0.05 V off. The measured values were interpolated or scaled from other doses, and the other elements and quantities are unchecked at this one. No measured shift was compared for Li.", "limits": "There is no silicon channel, gate metal or fixed charge, and the layer was put at the interface by hand. The potentials have no explicit long-range electrostatics. PET-MAD's energies favour large dipoles more than r²SCAN's do, so it probably exaggerates differences between layers. The slab's free faces can set its gap. The melt's height is fixed by an assumed volume for each oxide, which the added thickness mostly repeats.", "note": "This is one small glass. Its step scatters from glass to glass by 0.6 to 1.2 V, depending on the layer, so only the mean of many is a prediction. A state's shares are as the DFT code divides it among the atoms, and another division would give other shares.", "zero_of_the_shifts": "The blank only adds HfO₂ to HfO₂, which should shift nothing, yet its vacuum step lies 0.21 ± 0.05 V from that of the stack with no layer, for an unknown cause. So the zero of these shifts is unsure by about that much, and those from the blank were mostly more negative than the measured ones.", "threshold_shift_of_all_cells_V": {"mean": -0.721, "standard_error": 0.085, "cells": 127, "mean_from_the_stack_with_no_layer": -0.509}, "r2SCAN": {"vacuum_step_hafnia_less_silica_eV": -0.54, "slab_gap_eV": 4.524, "highest_filled_state_shares": {"Si": 0.0, "O": 0.95, "Hf": 0.05, "Li": 0.0}, "lowest_empty_state_shares": {"Si": 0.0, "O": 0.4, "Hf": 0.6, "Li": 0.0}, "threshold_shift_V": -1.062, "largest_force_left_eV_per_angstrom": 0.077, "dopants": {"Li": {"effective_coordination_number": 3.37, "oxygen_bond_angstrom": 1.935, "share_of_its_oxygens_on_Si": 0.64, "share_of_its_oxygens_on_Hf": 0.71}}, "Si_O_Si_bridges": 41, "oxygens_on_one_Si": 14, "O_O_bonds": 0}, "structure_from_the_learned_potentials": {"cell_angstrom": [10.5, 10.5, 27.0], "elements": "Si Si O O Si O O Si O Si Si Si O O O O Si Si O O O O Si O O O O O Si O Si O O O O O Si O Si O Si O O O O O O O O O Si O Si Si Si Si O Si O O O O O Si Si O O O O O O Si O O O O O O Hf O O O O O Hf O O Hf O Hf O O Hf O O O Hf Hf O Hf Hf O O Hf O O O O Hf Hf O Hf Hf Hf O O O O Hf O O O O O O O Hf O Hf Hf O O Hf O O O O Hf Hf Hf O Hf O O O Li Li O Li Li", "tags": "100111101110010111010010101001011010100111000111111010001110000100111010112212212112222221111121121222211212222121211112221111112122212121211122111111", "positions_angstrom": [[6.215, 8.106, 17.001], [10.06, 7.42, 6.34], [2.42, 7.739, 7.478], [3.533, 8.53, 9.994], [10.278, 1.978, 12.917], [0.668, 3.694, 9.37], [6.456, 3.14, 10.141], [6.4, 3.985, 6.886], [6.764, 0.265, 11.047], [2.319, 2.728, 14.355], [6.189, 9.494, 11.919], [7.18, 6.887, 6.034], [9.618, 8.591, 7.392], [2.95, 1.448, 13.683], [2.889, 2.609, 8.402], [0.568, 9.818, 10.109], [10.4, 4.135, 10.727], [7.854, 3.411, 9.423], [6.654, 5.325, 5.944], [0.269, 5.528, 11.574], [2.307, 5.9, 5.683], [6.117, 7.909, 5.303], [5.4, 3.955, 11.021], [0.992, 3.598, 6.876], [4.079, 4.148, 10.094], [8.722, 7.001, 5.474], [10.173, 8.225, 11.91], [6.251, 1.048, 8.45], [8.091, 9.01, 7.756], [9.335, 8.496, 15.367], [3.432, 8.661, 8.328], [2.706, 0.584, 10.55], [0.664, 2.589, 14.135], [0.709, 1.144, 8.324], [4.598, 9.997, 12.109], [4.889, 4.062, 7.456], [10.182, 6.744, 12.613], [2.571, 5.163, 8.157], [4.986, 8.916, 5.928], [2.087, 9.23, 12.218], [1.657, 0.222, 9.302], [0.049, 0.376, 12.572], [0.806, 8.001, 5.436], [0.138, 6.085, 7.101], [6.625, 2.439, 6.305], [6.917, 9.428, 16.247], [7.081, 9.253, 13.225], [8.686, 6.526, 13.15], [0.24, 2.862, 11.644], [8.845, 4.314, 10.316], [3.29, 9.676, 11.186], [2.778, 10.134, 8.321], [0.532, 9.568, 11.725], [1.266, 2.675, 8.211], [3.678, 4.028, 8.522], [6.469, 0.862, 6.825], [3.838, 6.366, 12.478], [5.371, 6.716, 12.025], [8.432, 1.856, 9.421], [7.447, 4.266, 8.086], [7.717, 10.283, 6.769], [4.834, 8.659, 7.534], [3.55, 8.438, 5.241], [7.363, 0.608, 9.574], [1.484, 5.181, 6.931], [7.299, 7.582, 7.519], [2.934, 4.226, 13.954], [7.998, 9.646, 9.226], [8.706, 2.244, 13.133], [5.354, 0.035, 5.9], [5.913, 8.036, 11.222], [2.321, 7.546, 5.864], [5.996, 5.441, 11.251], [4.702, 8.21, 17.458], [3.462, 4.228, 21.708], [5.908, 7.722, 21.755], [7.383, 7.843, 18.11], [6.227, 5.97, 19.943], [7.344, 0.722, 20.223], [2.279, 0.772, 18.164], [3.507, 5.967, 19.747], [5.384, 3.066, 12.369], [0.984, 5.829, 16.752], [8.761, 9.47, 19.746], [7.345, 4.222, 20.229], [8.715, 7.723, 21.704], [3.461, 0.723, 21.698], [2.096, 7.72, 20.225], [5.903, 0.718, 21.748], [8.928, 2.302, 17.617], [4.389, 0.456, 16.83], [1.918, 9.275, 15.856], [8.897, 9.337, 17.382], [8.466, 5.604, 16.137], [8.709, 0.724, 21.7], [0.747, 6.793, 13.833], [0.809, 7.604, 15.736], [10.009, 5.97, 21.332], [7.695, 2.657, 15.916], [2.096, 4.222, 20.229], [4.761, 9.468, 21.327], [6.226, 2.472, 19.941], [0.981, 9.471, 19.945], [6.642, 4.629, 16.506], [2.44, 2.702, 15.977], [5.906, 4.217, 21.759], [7.678, 4.196, 18.175], [8.755, 2.476, 19.747], [4.758, 5.969, 21.335], [2.093, 0.722, 20.227], [3.506, 2.478, 19.748], [9.562, 5.67, 17.728], [7.348, 7.72, 20.228], [3.499, 2.361, 17.606], [0.977, 5.97, 19.938], [9.818, 0.571, 17.17], [4.675, 5.244, 16.622], [10.095, 7.753, 17.602], [6.913, 2.771, 13.764], [8.713, 4.228, 21.705], [3.509, 9.468, 19.742], [0.976, 2.471, 19.938], [10.223, 3.764, 17.674], [2.974, 6.767, 15.505], [2.532, 4.165, 18.125], [6.395, 6.946, 15.888], [3.078, 9.53, 17.506], [7.409, 0.796, 18.062], [10.008, 9.47, 21.334], [3.031, 6.029, 17.485], [0.658, 7.718, 21.755], [0.652, 0.722, 21.756], [4.758, 2.471, 21.334], [6.07, 4.395, 14.576], [0.656, 4.218, 21.755], [5.4, 2.799, 17.087], [3.465, 7.721, 21.697], [6.215, 1.043, 16.385], [10.007, 2.471, 21.332], [7.68, 7.721, 14.384], [5.972, 1.226, 14.383], [4.311, 5.679, 14.503], [6.232, 9.469, 19.935], [8.755, 5.972, 19.746], [2.222, 7.768, 18.129], [2.104, 5.588, 12.703], [2.371, 10.274, 14.221], [5.923, 6.82, 13.548], [4.536, 1.37, 12.905], [1.196, 3.929, 16.668]]}, "structure_after_r2SCAN": {"cell_angstrom": [10.5, 10.5, 27.0], "elements": "Si Si O O Si O O Si O Si Si Si O O O O Si Si O O O O Si O O O O O Si O Si O O O O O Si O Si O Si O O O O O O O O O Si O Si Si Si Si O Si O O O O O Si Si O O O O O O Si O O O O O O Hf O O O O O Hf O O Hf O Hf O O Hf O O O Hf Hf O Hf Hf O O Hf O O O O Hf Hf O Hf Hf Hf O O O O Hf O O O O O O O Hf O Hf Hf O O Hf O O O O Hf Hf Hf O Hf O O O Li Li O Li Li", "tags": "100111101110010111010010101001011010100111000111111010001110000100111010112212212112222221111121121222211212222121211112221111112122212121211122111111", "positions_angstrom": [[5.978, 7.868, 16.956], [10.06, 7.42, 6.34], [2.42, 7.739, 7.478], [3.483, 8.488, 9.98], [10.125, 1.83, 12.832], [0.656, 3.684, 9.37], [6.39, 3.114, 10.099], [6.4, 3.985, 6.886], [6.657, 0.155, 11.027], [2.156, 2.571, 14.292], [6.092, 9.374, 11.906], [7.18, 6.887, 6.034], [9.618, 8.591, 7.392], [2.792, 1.283, 13.635], [2.889, 2.609, 8.402], [0.524, 9.728, 10.038], [10.336, 4.045, 10.719], [7.803, 3.379, 9.426], [6.654, 5.325, 5.944], [0.187, 5.407, 11.606], [2.307, 5.9, 5.683], [6.117, 7.909, 5.303], [5.336, 3.863, 11.038], [0.992, 3.598, 6.876], [4.043, 4.138, 10.093], [8.722, 7.001, 5.474], [10.082, 8.086, 11.806], [6.251, 1.048, 8.45], [8.091, 9.01, 7.756], [9.137, 8.311, 15.372], [3.432, 8.661, 8.328], [2.626, 0.519, 10.569], [0.506, 2.445, 14.05], [0.709, 1.144, 8.324], [4.507, 9.882, 12.119], [4.889, 4.062, 7.456], [10.045, 6.643, 12.585], [2.571, 5.163, 8.157], [4.986, 8.916, 5.928], [1.976, 9.122, 12.177], [1.618, 0.177, 9.291], [-0.104, 0.229, 12.494], [0.806, 8.001, 5.436], [0.138, 6.085, 7.101], [6.625, 2.439, 6.305], [6.675, 9.17, 16.166], [7.002, 9.112, 13.194], [8.539, 6.439, 13.104], [0.096, 2.704, 11.555], [8.795, 4.284, 10.301], [3.199, 9.602, 11.192], [2.778, 10.134, 8.321], [0.431, 9.441, 11.648], [1.266, 2.675, 8.211], [3.678, 4.028, 8.522], [6.469, 0.862, 6.825], [3.696, 6.213, 12.422], [5.228, 6.609, 12.025], [8.386, 1.822, 9.472], [7.447, 4.266, 8.086], [7.717, 10.283, 6.769], [4.834, 8.659, 7.534], [3.55, 8.438, 5.241], [7.319, 0.57, 9.6], [1.484, 5.181, 6.931], [7.299, 7.582, 7.519], [2.78, 4.062, 13.901], [7.985, 9.628, 9.227], [8.556, 2.097, 13.069], [5.354, 0.035, 5.9], [5.797, 7.916, 11.208], [2.321, 7.546, 5.864], [5.947, 5.326, 11.348], [4.475, 7.985, 17.431], [3.196, 3.98, 21.661], [5.642, 7.474, 21.708], [7.135, 7.622, 18.072], [5.961, 5.722, 19.896], [7.078, 0.474, 20.176], [2.046, 0.536, 18.115], [3.241, 5.719, 19.7], [5.29, 2.889, 12.318], [0.743, 5.594, 16.701], [8.495, 9.222, 19.699], [7.079, 3.973, 20.182], [8.449, 7.475, 21.657], [3.195, 0.475, 21.651], [1.83, 7.471, 20.178], [5.637, 0.47, 21.701], [8.679, 2.077, 17.593], [4.153, 0.221, 16.765], [1.706, 9.089, 15.821], [8.649, 9.123, 17.377], [8.246, 5.4, 16.098], [8.443, 0.476, 21.653], [0.581, 6.703, 13.82], [0.611, 7.42, 15.754], [9.743, 5.722, 21.285], [7.478, 2.448, 15.868], [1.83, 3.974, 20.182], [4.495, 9.22, 21.28], [5.96, 2.224, 19.894], [0.715, 9.223, 19.898], [6.405, 4.417, 16.468], [2.239, 2.519, 15.915], [5.64, 3.969, 21.712], [7.426, 3.964, 18.13], [8.489, 2.228, 19.7], [4.492, 5.721, 21.288], [1.827, 0.474, 20.18], [3.24, 2.23, 19.702], [9.328, 5.452, 17.69], [7.082, 7.472, 20.182], [3.254, 2.122, 17.556], [0.711, 5.722, 19.891], [9.581, 0.348, 17.182], [4.431, 4.995, 16.586], [9.847, 7.528, 17.593], [6.776, 2.586, 13.769], [8.447, 3.98, 21.658], [3.243, 9.22, 19.696], [0.71, 2.223, 19.891], [9.972, 3.529, 17.633], [2.766, 6.563, 15.485], [2.277, 3.913, 18.083], [6.158, 6.679, 15.876], [2.858, 9.3, 17.474], [7.156, 0.539, 17.999], [9.742, 9.222, 21.287], [2.78, 5.774, 17.444], [0.392, 7.47, 21.708], [0.386, 0.474, 21.709], [4.492, 2.223, 21.287], [5.893, 4.232, 14.521], [0.39, 3.97, 21.708], [5.167, 2.552, 17.035], [3.199, 7.473, 21.65], [5.969, 0.814, 16.325], [9.741, 2.223, 21.285], [7.499, 7.555, 14.39], [5.81, 1.029, 14.32], [4.145, 5.533, 14.49], [5.966, 9.221, 19.888], [8.489, 5.724, 19.699], [1.969, 7.53, 18.06], [1.958, 5.469, 12.696], [2.168, 10.124, 14.219], [5.717, 6.762, 13.562], [4.407, 1.236, 12.908], [0.941, 3.694, 16.616]]}, "run_times": ["melt and quench of 2 cells with the learned potential PET-MAD, 64 runs (150 atoms): 2,123 to 4,184 s each on 4 vCPUs (AMD EPYC, Intel Xeon).", "r²SCAN relaxation, 127 runs (150 atoms): 63 to 584 s each on 16 vCPUs (AMD EPYC, Intel Xeon).", "HSE06 single point, 4 runs (150 atoms): 293 to 664 s each on 16 vCPUs (AMD EPYC)."]}